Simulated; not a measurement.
{"formula": "MgGa2SnN4", "space_group": "I-42m", "property": "a calculation that gave no result", "of": {"calculation": "a search for hops corrected by DFT", "settings": {"ion": "N", "by": "interstitial", "charge": 0, "directions": 1}}, "method": {"name": "a search for hops corrected by DFT, for the crystal as relaxed in r²SCAN", "program": "UPET 0.3.1, and the DFT code"}, "notes": ["The remaining notes are on the crystal's structure and ground state.", "The gap in r²SCAN is typically 20 to 30% too narrow, by our tests."], "structure": {"cell": {"a": 4.642, "c": 9.333}, "sites": [["Mg", "2a", 0, 0, 0], ["Ga", "4d", 0, 0.5, 0.25], ["Sn", "2b", 0, 0, 0.5], ["N", "8i", 0.2499, 0.2499, 0.1336]], "relaxed_in": "r²SCAN", "starting_structure": "a calculated one from the Alexandria database"}, "ground_state": {"method": "r²SCAN", "program": "dft", "energy_above_hull_meV_per_atom": 44, "magnetic_order": "none"}, "notes_on_the_results": {"notes": ["No barrier is given for interstitial N in a neutral cell, since DFT didn't settle the saddle in 10 steps from the learned potential's structure. The search ran in the learned potential PET-MAD, in a supercell of 64 atoms that repeats every 9.3 Å, with the crystal's lattice held. The supercell is neutral, but its interstitial may pass charge to the crystal's bands, and a real one may be charged. As the potential relaxes it in this supercell, without DFT, the interstitial can rest in several forms. Form A is at (0.08, 0.29, 0.13), with 1 Ga at 1.88 Å, 1 Mg at 2.05 Å and 1 N at 1.27 Å. Form B, which is 0.21 eV higher, is at (0.24, 0.24, 0.56), with 1 Mg at 2.02 Å, 1 Sn at 2.07 Å and 1 N at 1.24 Å. In r²SCAN, form A is the lowest, and form B is 0.49 eV higher. Energies are counted from the interstitial's lowest form, and the potential's values, in the same supercell, are in brackets. Those values, all of the potential's other figures below and the lengths of the hops come from structures that the potential relaxed and DFT didn't. The interstitial's hops calculated in r²SCAN are one from form A to form B, in which 2 atoms move together, by 3.64 and 0.80 Å, with its saddle at 2.81 eV (1.60); one from form A to form A, in which 2 atoms move together, by 3.80 and 0.80 Å, at 2.82 eV (1.60); one from form A to form B, of 2.69 Å, at 2.85 eV (1.61). DFT's steps broke off before they had settled the saddle at 2.85 eV, so that energy is only the last step's, and is no result. The potential's own energies, on structures that it relaxed and DFT didn't, give 1.60 eV in this supercell. Taken as they stand, DFT's give a path in the ab plane at 2.81 eV. That figure comes from a run that broke down, so it is no result. The path also needs 1 other kind of hop, with a lower saddle, which only the potential calculated. For such a defect a potential can be much farther from DFT than for a simple ion in a salt. In the supercell the potential has 1.60 eV for the saddle that limits its own easiest path, and on the same structures, with no atom moved, a second potential, PET-OMat, has 1.65 eV."]}, "run_times": {"this_calculation": ["The learned potential PET-MAD, relaxations and nudged elastic bands for an interstitial's hops, then single points of the smaller cell in PET-OMat (65 atoms, at least 26 paths, minima and saddles relaxed again with 321 atoms): 4.0 h on 16 vCPUs (AMD EPYC).", "The learned potential PET-MAD, finite-difference Hessian to precondition DFT's steps, 5 runs (65 atoms): 49 to 58 s each on 4 vCPUs (Intel Xeon), summing to 4.5 min.", "r²SCAN single point, 42 runs (65 atoms, 1 k-point, spin-polarised): 19 to 42 s each on 4 vCPUs (AMD EPYC), summing to 21 min.", "Together these used 65 vCPU-hours."]}}